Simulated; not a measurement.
{"formula": "BaAu6Sb4", "space_group": "P-6", "property": "relaxed structure and formation energy", "method": {"name": "r²SCAN", "program": "dft", "known_error": "On compounds other than oxides and halides in our tests, it missed measured formation enthalpies by 0.06 eV per atom and volumes by 1.6% on average. Its competing phases and elements may have used any of our builds. Put on one zero, their energies agreed within 0.13 meV per atom in nine of ten, but about one magnetic run in fifty ended in another state."}, "notes": ["The values with spin–orbit coupling rest on a further run, with no atom moved. All the others leave it out.", "The hull is built from a list of measured and predicted phases of these elements, in the same method. Most of those were relaxed by a learned potential and then loosely by DFT, which in a few left the potential's cell as it was.", "In our tests the cohesive energies of 22 transition metals missed by 0.4 eV per atom on average, and a compound carries its elements' errors in proportion.", "The states at the Fermi level are averaged over about 0.1 eV.", "A label such as Au1 counts that element's sites, in the structure's order.", "The formation energy is relative to bcc Ba, fcc Au and rhombohedral Sb.", "Our list of phases has no other structure of this formula, so none was compared."], "values": {"formation_energy_eV_per_atom": -0.247, "energy_above_hull_meV_per_atom": 75, "cohesive_energy_eV_per_atom": 3.22, "band_gap_eV": 0.0, "states_at_fermi_level_per_eV_per_atom": 0.36, "unenhanced_sommerfeld_coefficient_mJ_per_K2_per_mol_of_atoms": 0.85, "density_g_per_cm3": 11.17, "volume_Å3_per_atom": 24.41, "magnetic_order": "none", "formation_energy_with_spin_orbit_eV_per_atom": -0.244, "band_gap_with_spin_orbit_eV": 0.0, "states_at_fermi_level_with_spin_orbit_per_eV_per_atom": 0.36, "dimensions_of_bonding": 3, "is_polar": false, "nearest_neighbours_Å": {"Au–Sb": 2.68, "Ba–Au": 3.62}, "neighbours": {"Ba": "12 Au (6 at 3.62, 3 at 4.10 and 3 at 4.12 Å) and 6 Sb at 3.63 Å", "Au1": "3 Sb (2 at 2.71 and 1 at 2.96 Å), 4 Au (2 at 2.96 and 2 at 3.00 Å) and 2 Ba at 4.10 and 4.12 Å [2 more Sb at 3.60 Å]", "Au2": "5 Sb (3 at 2.68 to 2.89 and 2 at 3.25 Å), 2 Au at 2.96 Å and 2 Ba at 3.62 Å", "Sb1": "9 Au (3 at 2.96 and 6 at 3.25 Å)", "Sb2": "5 Au at 2.68 to 2.89 Å and 2 Ba at 3.63 Å [2 more Au at 3.60 Å]"}, "shortest_distances_of_other_pairs_Å": {"Sb–Sb": 3.9}, "lowest_mixture_of_other_formulas": [{"formula": "BaAu2Sb2", "space_group": "P2_1/m", "share_of_atoms": 0.455, "formation_energy_eV_per_atom": -0.671, "structure_is_from": "the Materials Project"}, {"formula": "AuSb2", "space_group": "Pa-3", "share_of_atoms": 0.273, "formation_energy_eV_per_atom": -0.059, "structure_is_from": "the Materials Project"}, {"formula": "Au", "share_of_atoms": 0.273}], "energy_above_that_mixture_meV_per_atom": 75}, "structure": {"cell": {"a": 8.119, "c": 4.703}, "sites": [["Ba", "1a", 0, 0, 0], ["Au", "3j", 0.5423, 0.0872, 0], ["Au", "3k", 0.0805, 0.3723, 0.5], ["Sb", "1c", "1/3", "2/3", 0], ["Sb", "3k", 0.3694, 0.3021, 0.5]], "relaxed_in": "r²SCAN", "before_relaxation": {"source": "a calculated one from the Alexandria database", "space_group": "P-6", "cell": {"a": 8.2, "c": 4.697}, "sites": [["Ba", "1a", 0, 0, 0], ["Au", "3j", 0.5294, 0.0877, 0], ["Au", "3k", 0.0913, 0.374, 0.5], ["Sb", "1c", "1/3", "2/3", 0], ["Sb", "3k", 0.3778, 0.3004, 0.5]]}}, "notes_on_the_results": {"notes": ["DFT reaches this structure both by itself and after a learned potential has taken the relaxation's first steps. No distortion of lower symmetry was looked for, except any that an order of spins or orbitals brings, so the crystal may be unstable against one.", "The relaxed crystal is itself among the listed phases, one from Alexandria.", "No lower state came from starting with parallel or opposed spins."]}, "run_times": {"relaxation_and_ground_state": ["The learned potential PET-MAD, first guess at the structure, which DFT may not use (11 atoms): 14 s on 4 vCPUs (AMD EPYC).", "r²SCAN single point, 9 runs (11 atoms): from 19 s (200 k-points, light settings) to 52 s (200 k-points, spin-polarised, light settings) on 4 vCPUs (Intel Xeon), summing to 5.5 min.", "r²SCAN single point, 5 runs (spin-polarised, light settings): from 27 s (11 atoms, 200 k-points) to 49 s (22 atoms, 100 k-points) on 16 vCPUs, summing to 3.2 min.", "r²SCAN relaxation, 2 runs (11 atoms): 14 s (396 k-points, 5 steps) and 15 s (200 k-points, 6 steps) on 16 vCPUs (AMD EPYC).", "r²SCAN relaxation (11 atoms, 96 k-points, 5 steps): 42 s on 4 vCPUs (Intel Xeon).", "r²SCAN single point with band energies (11 atoms, 225 k-points, bands at 108 k-points): 15 s on 16 vCPUs (AMD EPYC).", "r²SCAN single point with density of states (11 atoms, 96 k-points, 768-point k-mesh for the density of states): 10 s on 16 vCPUs (AMD EPYC).", "r²SCAN+SOC single point with density of states (11 atoms, 96 k-points, 768-point k-mesh for the density of states): 83 s on 16 vCPUs (Intel Xeon).", "Together these used 1.9 vCPU-hours."]}}